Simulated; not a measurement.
{"formula": "Cs3LaBi2O6", "space_group": "P-3m1", "property": "relaxed structure and formation energy", "method": {"name": "r²SCAN+rVV10", "program": "dft"}, "notes": ["A learned potential took the relaxation's first steps, and DFT finished it. No distortion of lower symmetry was looked for, except any that an order of spins or orbitals brings, so the crystal may be unstable against one.", "The values with spin–orbit coupling rest on a further run, with no atom moved. All the others leave it out. In our tests on four compounds of Pb, formation energies lay 0.12 eV per atom below measured enthalpies on average without the coupling, and 0.03 below with it.", "The hull is built from a list of measured and predicted phases of these elements, in the same method. Most of those were relaxed by a learned potential and then loosely by DFT, which in a few left the potential's cell as it was.", "Without spin–orbit coupling, which lowers free atoms of Tl, Pb, Bi and Po, the cohesive energy is too high.", "A label such as Cs1 counts that element's sites, in the structure's order.", "The formation energy is relative to bcc Cs, double hcp La, rhombohedral Bi and O₂ molecules.", "Our list of phases has no other structure of this formula, so none was compared.", "Without spin–orbit coupling, a wide gap in r²SCAN+rVV10 of an oxide of Bi is typically within about 10% of the measured edge of absorption.", "With spin–orbit coupling a gap in r²SCAN+rVV10 is usually too narrow, so it needn't be nearer the real one than the gap without."], "structure": {"cell": {"a": 6.459, "c": 7.799}, "sites": [["Cs", "1a", 0, 0, 0], ["Cs", "2d", "1/3", "2/3", 0.3465], ["La", "1b", 0, 0, 0.5], ["Bi", "2d", "1/3", "2/3", 0.8124], ["O", "6i", 0.1737, 0.8263, 0.6834]], "relaxed_in": "r²SCAN+rVV10", "before_relaxation": {"source": "a calculated one from the Alexandria database", "space_group": "P-3m1", "cell": {"a": 6.6, "c": 8}, "sites": [["Cs", "1a", 0, 0, 0], ["Cs", "2d", "1/3", "2/3", 0.3456], ["La", "1b", 0, 0, 0.5], ["Bi", "2d", "1/3", "2/3", 0.8018], ["O", "6i", 0.1716, 0.8284, 0.6796]]}}, "values": {"formation_energy_eV_per_atom": -2.01, "energy_above_hull_meV_per_atom": 0, "cohesive_energy_eV_per_atom": 4.41, "band_gap_eV": 3.28, "gap_is_direct": false, "least_direct_gap_eV": 3.35, "density_g_per_cm3": 6.2, "volume_Å3_per_atom": 23.48, "magnetic_order": "none", "formation_energy_with_spin_orbit_eV_per_atom": -1.959, "band_gap_with_spin_orbit_eV": 3.12, "least_direct_gap_with_spin_orbit_eV": 3.15, "dimensions_of_bonding": 3, "is_polar": false, "nearest_neighbours_Å": {"Bi–O": 2.05, "La–O": 2.41, "Cs–O": 3.14}, "neighbours": {"Cs1": "6 O at 3.14 Å", "Cs2": "9 O (3 at 3.18 and 6 at 3.24 Å)", "La": "6 O at 2.41 Å [LaO₆ octahedron]", "Bi": "3 O at 2.05 Å [BiO₃ trigonal pyramid]", "O": "1 Bi at 2.05 Å, 1 La at 2.41 Å and 4 Cs (1 at 3.14, 1 at 3.18 and 2 at 3.24 Å)"}, "shortest_distances_of_other_pairs_Å": {"Cs–Bi": 3.63, "Cs–La": 3.9}, "lowest_mixture_of_other_formulas": [{"formula": "CsBiO2", "space_group": "C2/c", "share_of_atoms": 0.5, "formation_energy_eV_per_atom": -1.507, "structure_is_from": "the Materials Project"}, {"formula": "Cs3BiO3", "space_group": "P2_13", "share_of_atoms": 0.292, "formation_energy_eV_per_atom": -1.546, "structure_is_from": "the Materials Project"}, {"formula": "La2O3", "space_group": "P-3m1", "share_of_atoms": 0.208, "formation_energy_eV_per_atom": -3.738, "structure_is_from": "the Materials Project"}], "energy_above_that_mixture_meV_per_atom": -27}, "notes_on_the_results": {"notes": ["Through its 6 O, La shares corners with 6 Bi. Through its 3 O, Bi shares corners with 3 La. That count leaves out Cs.", "The relaxed crystal is itself among the listed phases, one from Alexandria.", "No moments survive from a start with parallel spins.", "The band gap is indirect, from L to K. The least direct gap lies at Γ."], "on_the_method": {"known_error": "On compounds with a large volume per atom in our tests, it missed measured formation enthalpies by 0.06 eV per atom and volumes by 1.7% on average. Its competing phases and elements may have used any of our builds. Put on one zero, their energies agreed within 0.13 meV per atom in nine of ten, but about one magnetic run in fifty ended in another state."}}, "run_times": {"relaxation_and_ground_state": ["The learned potential PET-MAD, first guess at the structure, which DFT may not use (12 atoms): 20 s on 4 vCPUs (AMD EPYC).", "r²SCAN+rVV10 single point, 3 runs (12 atoms): from 10 s (36 k-points, spin-polarised) to 24 s (144 k-points) on 4 vCPUs (Intel Xeon), summing to 44 s.", "r²SCAN+rVV10 relaxation (12 atoms, 36 k-points, 6 steps): 16 s on 4 vCPUs (Intel Xeon 6975P-C).", "r²SCAN+rVV10 single point with band energies, 4 runs (12 atoms, 36 k-points): from 14 s (bands at 31 k-points) to 28 s (bands at 78 k-points) on 4 vCPUs (Intel Xeon), summing to 82 s.", "r²SCAN+rVV10+SOC single point with band energies (12 atoms, 18 k-points, bands at 8 k-points): 12 s on 4 vCPUs (Intel Xeon 6975P-C).", "r²SCAN+rVV10+SOC single point with band energies (12 atoms, 18 k-points, with a search for the band edges over many further k-points): 6 s on 16 vCPUs (Intel Xeon).", "Together these used 13 vCPU-minutes."]}}